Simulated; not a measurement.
{"formula": "MgAu5Zn", "space_group": "P4/mmm", "property": "Mössbauer parameters", "of": {"nucleus": "197Au"}, "method": {"name": "r²SCAN", "program": "dft", "known_error": "Those of linear gold(I) were 11 to 38% too small, and those of square-planar gold(III) up to 1.9 mm/s off, most of all where the measured one is near zero."}, "notes": ["Spin–orbit coupling is left out, which can move the gradients at and beside Au. In our tests it moved some heavy elements' by next to nothing, and Bi's in Bi₂Se₃ by over half."], "structure": {"cell": {"a": 4.163, "c": 7.143}, "sites": [["Mg", "1a", 0, 0, 0], ["Au", "1c", 0.5, 0.5, 0], ["Au", "4i", 0, 0.5, 0.2804], ["Zn", "1d", 0.5, 0.5, 0.5]], "relaxed_in": "r²SCAN", "starting_structure": "a calculated one from the Alexandria database"}, "values": {"sites": {"Au1": {"isomer_shift_mm_per_s": null, "quadrupole_splitting_mm_per_s": -0.88, "Vzz_1e21_V_per_m2": -8.26, "asymmetry": 0, "Vzz_axis": "along c"}, "Au2": {"isomer_shift_mm_per_s": null, "quadrupole_splitting_mm_per_s": -1.09, "Vzz_1e21_V_per_m2": -9.5, "asymmetry": 0.71, "Vzz_axis": "at right angles to c"}}}, "ground_state": {"method": "r²SCAN", "program": "dft", "energy_above_hull_meV_per_atom": 27, "magnetic_order": "none"}, "notes_on_the_results": {"notes": ["The parameters are for atoms at rest. Velocities are for the γ ray of 77.3 keV. The splitting has the sign of eQVzz, for the ground level's tabulated quadrupole moment Q of +547 mb (Stone, IAEA, INDC(NDS)-0833, 2021). A site's number counts its element's sites in the structure's order.", "At Au1 the isomer shift comes out as +1.01 mm/s.", "At Au2 the isomer shift comes out as +1.82 mm/s.", "By Löwdin's projections in the DFT code, Au1's d orbitals hold 9.79 electrons, and dxy + dx²−y² − (dxz + dyz)/2 − dz² is +0.02, with z along the axis of Vzz; Au2's d orbitals hold 9.79 electrons, and dxy + dx²−y² − (dxz + dyz)/2 − dz² is +0.03, with z along the axis of Vzz. These counts move charge from anions to cations, so they compare only between sites with like neighbours, and to about 0.03 electron. A positive imbalance makes Vzz more positive, but uneven p orbitals, which aren't counted, often outweigh it.", "The isomer shift is against a source in Pt, from the density at the nucleus by a straight line that is fitted to the measured shifts of 12 sites. It misses those by nearly a fifth of their range, so the shift isn't given as a value."]}, "run_times": {"this_property": ["r²SCAN single point with electric field gradients (7 atoms, 3,150 k-points): 78 s on 4 vCPUs (Intel Xeon).", "r²SCAN single point with electric field gradients on a coarser k-mesh as a check (7 atoms, 1,452 k-points): 23 s on 4 vCPUs (Intel Xeon).", "r²SCAN single point (7 atoms, 720 k-points): 20 s on 4 vCPUs (AMD EPYC).", "Together these used 8.1 vCPU-minutes."]}}